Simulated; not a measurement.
{"formula": "Ca3Pd4Ge4", "space_group": "I-43m", "property": "plasma frequency and Fermi velocity", "method": {"name": "r²SCAN", "program": "The DFT code and BoltzTraP2 26.3.1", "known_error": "In our tests on 28 metals, its plasma frequencies missed the measured ones by 13% in the median and were mostly too high, most of all in the magnets Fe and FeSn, at 1.7 and 2.6 times the measured."}, "notes": ["BoltzTraP2 interpolated the bands from 104 irreducible k-points. The sums over the Fermi surface are at 300 K, without spin–orbit coupling. The plasma frequency is Drude's, unscreened. All electrons are taken to have one mean free path λ, which isn't calculated. Correlations that make electrons heavier are left out."], "caution": "The crystal's structure or ground state is in some doubt; see the notes after the results.", "values": {"plasma_frequency_eV": 3.66, "rms_fermi_velocity_1e5_m_per_s": 4.88, "resistivity_times_mean_free_path_1e-16_ohm_m2": 18.8}, "structure": {"cell": {"a": 7.693}, "sites": [["Ca", "6b", 0, 0.5, 0.5], ["Pd", "8c", 0.14, 0.14, 0.14], ["Ge", "8c", 0.3166, 0.3166, 0.3166]], "relaxed_in": "r²SCAN", "starting_structure": "a guess, made by putting other elements into a known structure and scaling its cell"}, "ground_state": {"method": "r²SCAN", "program": "dft", "energy_above_hull_meV_per_atom": 105, "magnetic_order": "none"}, "notes_on_the_results": {"notes": ["On their own k-mesh, these sums have 0.45 states per eV and atom at the Fermi level.", "The remaining notes are on the crystal's structure and ground state.", "Another structure of this formula, one from OQMD in space group Immm, lies 78 meV per atom below the crystal."]}, "run_times": {"this_property": ["r²SCAN single point with band energies, 2 runs (11 atoms, 6×6×6 k-mesh): 21 s (bands at 20 k-points) and 32 s (bands at 47 k-points) on 4 vCPUs (Intel Xeon).", "r²SCAN single point with band energies, 3 runs (11 atoms, 6×6×6 k-mesh): from 22 s (bands at 104 k-points) to 91 s (bands at 320 k-points) on 16 vCPUs (Intel Xeon), summing to 2.9 min.", "BoltzTraP2, band interpolation and Boltzmann transport, 3 runs (11 atoms): from 5 s (4 bands, 20 irreducible k-points) to 6 s (5 bands, 104 irreducible k-points) on 4 vCPUs (AMD EPYC), summing to 17 s.", "Together these used 51 vCPU-minutes."]}}